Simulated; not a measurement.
{"formula": "La3ZnSi3", "space_group": "Imm2", "property": "Bader charges", "method": {"name": "r²SCAN, with Bader's analysis of the density", "program": "our DFT code", "known_error": "In our tests on over 100 crystals, our DFT code's and VASP's mean charges of an element differed by 0.01 e in the median, and by about 0.3 e at most, in perchlorates, where our DFT code's match a calculation with all the electrons."}, "notes": ["Sites are numbered by element in the order of the structure's list, and are given only where an element's atoms differ by 0.05 e or more.", "A Bader charge is not an oxidation state: in a salt it's usually smaller, and in an alloy it also counts how the atoms share the space.", "Our own script averages the atoms' charges, and gives any maximum of the density on a bond between two like atoms of a non-metal or metalloid to those atoms.", "Electrons between the atoms, as in an electride, count as an atom's unless the density has a maximum there.", "The remaining notes are on the crystal's structure and ground state.", "r²SCAN can give a metal moments that are too large, or that the real one lacks, and can choose the wrong order."], "structure": {"cell": {"a": 4.085, "b": 4.49, "c": 18.725}, "sites": [["La", "2a", 0, 0, 0], ["La", "2a", 0, 0, 0.3711], ["La", "2b", 0, 0.5, 0.6815], ["Zn", "2b", 0, 0.5, 0.2502], ["Si", "2a", 0, 0, 0.5482], ["Si", "2a", 0, 0, 0.8203], ["Si", "2b", 0, 0.5, 0.1216]], "relaxed_in": "r²SCAN", "starting_structure": "a calculated one from the Alexandria database"}, "values": {"mean_charges_e": {"La": 1.28, "Zn": -0.49, "Si": -1.12}, "charges_of_unlike_sites_e": {"La1": 1.2, "La2": 1.24, "La3": 1.41, "Si1": -1.13, "Si2": -1.34, "Si3": -0.89}, "mean_basin_volumes_Å3": {"La": 25.1, "Zn": 19.1, "Si": 25.8}}, "ground_state": {"method": "r²SCAN", "program": "our DFT code", "energy_above_hull_meV_per_atom": 17, "magnetic_order": "antiferromagnetic"}, "run_times": {"this_property": ["Our DFT code, r²SCAN single point with Bader charges (14 atoms, 256 k-points, spin-polarised): 55 s on 16 vCPUs (AMD EPYC)."]}}